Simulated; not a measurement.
{"formula": "Tl2BiPuS4", "space_group": "P2/m", "property": "Bader charges", "method": {"name": "r²SCAN+rVV10, with Bader's analysis of the density", "program": "our DFT code", "known_error": "In our tests on over 100 crystals, our DFT code's and VASP's mean charges of an element differed by 0.01 e in the median, and by about 0.3 e at most, in perchlorates, where our DFT code's match a calculation with all the electrons."}, "notes": ["Sites are numbered by element in the order of the structure's list, and are given only where an element's atoms differ by 0.05 e or more.", "A Bader charge is not an oxidation state: in a salt it's usually smaller, and in an alloy it also counts how the atoms share the space.", "Our own script averages the atoms' charges, and gives any maximum of the density on a bond between two like atoms of a non-metal or metalloid to those atoms.", "The values leave out spin–orbit coupling.", "The remaining notes are on the crystal's structure and ground state.", "A partly filled 5f shell has several states in r²SCAN, and a calculation can end in one that is up to 0.1 eV per atom above the lowest, with another gap and another ranking of the magnetic orders.", "r²SCAN puts the filled 5f levels of plutonium too high and the empty ones too low, so the real gap may be much wider than r²SCAN's.", "The ground state's two gaps alone don't show whether spin–orbit coupling has inverted the bands.", "With spin–orbit coupling a gap in r²SCAN+rVV10 is usually too narrow, unless the bands are inverted, so it needn't be nearer the real one than the gap without.", "r²SCAN+rVV10 can choose the wrong magnetic order, or give one to a crystal that really has none."], "caution": "The crystal's structure or ground state is in some doubt; see the notes after the results.", "structure": {"cell": {"a": 7.095, "b": 4.12, "c": 7.73, "beta": 107.94}, "sites": [["Tl", "1a", 0, 0, 0], ["Tl", "1e", 0.5, 0.5, 0], ["Bi", "1f", 0, 0.5, 0.5], ["Pu", "1g", 0.5, 0, 0.5], ["S", "2m", 0.2399, 0, 0.7086], ["S", "2n", 0.2691, 0.5, 0.2948]], "relaxed_in": "r²SCAN+rVV10", "starting_structure": "a calculated one from the Alexandria database"}, "values": {"mean_charges_e": {"Tl": 0.6, "Bi": 1.35, "Pu": 1.81, "S": -1.09}, "charges_of_unlike_sites_e": {"S1": -1.05, "S2": -1.13}, "mean_basin_volumes_Å3": {"Tl": 29.9, "Bi": 22.1, "Pu": 20.6, "S": 28.1}}, "ground_state": {"method": "r²SCAN+rVV10", "program": "our DFT code", "energy_above_hull_meV_per_atom": 0, "magnetic_order": "antiferromagnetic"}, "notes_on_the_results": {"notes": ["The remaining notes are on the crystal's structure and ground state.", "The ground state's moments on plutonium are the spins alone, without the orbital moments that spin–orbit coupling brings. The real moments on plutonium, and their order, may be quite different, or they may vanish."]}, "run_times": {"this_property": ["Our DFT code, r²SCAN+rVV10 single point with Bader charges (16 atoms, 105 k-points, spin-polarised): 54 s on 16 vCPUs (Intel Xeon)."]}}